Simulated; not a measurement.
{"formula": "LaVSe3", "space_group": "Pnma", "property": "a calculation that gave no result", "of": {"calculation": "magnetocrystalline anisotropy", "settings": {"functional": "r2SCAN", "self-consistent": false}}, "method": {"name": "magnetocrystalline anisotropy, for the crystal as relaxed in r²SCAN", "program": "dft"}, "notes": ["The remaining notes are on the crystal's structure and ground state.", "r²SCAN can choose the wrong magnetic order, or give one to a crystal that really has none."], "caution": "The crystal's structure or ground state is in some doubt; see the notes after the results.", "structure": {"cell": {"a": 8.188, "b": 3.991, "c": 13.957}, "sites": [["La", "4c", 0.0847, 0.25, 0.1682], ["V", "4c", 0.361, 0.25, 0.9557], ["Se", "4c", 0.2022, 0.25, 0.7919], ["Se", "4c", 0.3336, 0.25, 0.5049], ["Se", "4c", 0.477, 0.25, 0.1149]], "relaxed_in": "r²SCAN", "starting_structure": "a calculated one from the Open Quantum Materials Database"}, "ground_state": {"method": "r²SCAN", "program": "dft", "energy_above_hull_meV_per_atom": 11, "magnetic_order": "ferromagnetic", "kind_of_order_is_decided_in_this_method": false}, "notes_on_the_results": {"notes": ["The anisotropy is not settled, since the spins' response to spin–orbit coupling comes out unstable. An unstable response may be the method's fault, or the calculated collinear order may be no minimum.", "The remaining notes are on the crystal's structure and ground state.", "The magnetic order is undecided, since the lowest states are too close to rank with confidence.", "The gap depends on the order: in r²SCAN and on the same k-points, another state, with opposed spins and no net moment, has a gap that is 0.28 eV wider.", "Calculated moments can open a gap as narrow as this crystal's in one that is really a metal, as r²SCAN's do in TaSe₂, though a real gap may also be wider."]}, "run_times": {"this_calculation": ["r²SCAN single point with force-theorem magnetic anisotropy, stopped by an error, 3 runs (20 atoms, 32 k-points, spin-polarised): 79 s to 2.9 min each on 16 vCPUs (AMD EPYC), summing to 5.9 min."]}}